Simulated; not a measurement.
{"formula": "Zn2Ga3", "space_group": "C2/m", "property": "electric field gradients and quadrupole couplings", "method": {"name": "r²SCAN", "program": "dft", "known_error": "In our tests on 74 crystals, 83 quadrupole couplings of various elements lay typically 10% from the measured ones, and within 25% four times in five, though small ones can be far off."}, "notes": ["The gradients are for atoms at rest. Vzz is the tensor's principal value of largest size. A coupling is the size of eQVzz/h, for the isotope's tabulated quadrupole moment Q (Stone, IAEA, INDC(NDS)-0833, 2021). A site's number counts its element's sites in the structure's order."], "caution": "Some of these results are doubtful; see the notes after them.", "structure": {"cell": {"a": 10.189, "b": 2.651, "c": 7.417, "beta": 124.77}, "sites": [["Zn", "4i", 0.205, 0, 0.8127], ["Ga", "2a", 0, 0, 0], ["Ga", "4i", 0.4023, 0, 0.5872]], "relaxed_in": "r²SCAN", "starting_structure": "a calculated one from the Alexandria database"}, "values": {"sites": {"Zn": {"Vzz_1e21_V_per_m2": 2.6, "asymmetry": 0.93, "isotope": "67Zn", "quadrupole_coupling_size_MHz": 7.66, "highest_NQR_line_MHz": 2.05}, "Ga1": {"Vzz_1e21_V_per_m2": 3.8, "asymmetry": 0.79, "Vzz_axis": "at 90° to its shortest bond (to Ga)", "isotope": "69Ga", "quadrupole_coupling_size_MHz": 15.7, "highest_NQR_line_MHz": 8.62}, "Ga2": {"Vzz_1e21_V_per_m2": -3.02, "asymmetry": 0.77, "Vzz_axis": "along b (towards a neighbouring Ga)", "isotope": "69Ga", "quadrupole_coupling_size_MHz": 12.5, "highest_NQR_line_MHz": 6.82}}}, "ground_state": {"method": "r²SCAN", "program": "dft", "energy_above_hull_meV_per_atom": 112, "magnetic_order": "none"}, "notes_on_the_results": {"notes": ["By Löwdin's projections, Ga1's p orbital along the axis of Vzz holds 0.68 electrons, and the two across it 0.83 each on average; Ga2's p orbital along the axis of Vzz holds 0.73 electrons, and the two across it 0.76 each on average. These counts move charge from anions to cations, so they compare only between sites with like neighbours, and to about 0.03 electron. In our tests an imbalance of under 0.2 electron followed the gradient poorly.", "At Zn, a coarser mesh of k-points may change the gradient by up to a quarter, or by 0.04 × 10²¹ V/m² where it is small.", "Where the asymmetry is near 1, Vzz's sign and axis say little.", "The remaining notes are on the crystal's structure and ground state.", "Another structure of this formula, one from Alexandria in space group C2/m too, with much the same sites, lies 11 meV per atom below the crystal."]}, "run_times": {"this_property": ["r²SCAN single point with electric field gradients, 2 runs (5 atoms): 15 s (2,400 k-points) and 25 s (4,719 k-points) on 16 vCPUs (AMD EPYC).", "r²SCAN single point (5 atoms, 1,152 k-points): 17 s on 4 vCPUs (AMD EPYC).", "Together these used 12 vCPU-minutes."]}}